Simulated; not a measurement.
{"formula": "SrPd4Si4", "space_group": "P4_2/nmc", "property": "electric field gradients and quadrupole couplings", "method": {"name": "r²SCAN", "program": "our DFT code", "known_error": "In our tests on 74 crystals, 83 quadrupole couplings of various elements lay typically 10% from the measured ones, and within 25% four times in five, though small ones can be far off."}, "notes": ["The gradients are for atoms at rest. Vzz is the tensor's principal value of largest size. A coupling is the size of eQVzz/h, for the isotope's tabulated quadrupole moment Q (Stone, IAEA, INDC(NDS)-0833, 2021).", "The gradient at Pd is what is left of large parts that cancel. In our repeats of gradients over 0.3 × 10²¹ V/m² that passed our other checks, our DFT code's and VASP's sizes differed by over a quarter at 3 of 36 sites of Pd and 12 of 55 of Pt.", "The remaining notes are on the crystal's structure and ground state.", "Another structure of this formula, one from Alexandria in space group I4/m, lies 35 meV per atom below the crystal."], "caution": "Some of these results are doubtful; see the notes after them.", "structure": {"origin_choice": 2, "cell": {"a": 6.018, "c": 8.38}, "sites": [["Sr", "2a", 0.75, 0.25, 0.75], ["Pd", "8g", 0.25, 0.0137, 0.6256], ["Si", "8g", 0.25, 0.056, 0.9186]], "relaxed_in": "r²SCAN", "starting_structure": "a calculated one from the Alexandria database"}, "values": {"sites": {"Sr": {"Vzz_1e21_V_per_m2": -1.0, "asymmetry": 0.0, "isotope": "87Sr", "quadrupole_coupling_size_MHz": 7.34, "highest_NQR_line_MHz": 1.22}, "Pd": {"Vzz_1e21_V_per_m2": 1.27, "asymmetry": 0.61, "Vzz_axis": "at 58° to its shortest bond (to Si)", "isotope": "105Pd", "quadrupole_coupling_size_MHz": 20.3, "highest_NQR_line_MHz": 5.74}, "Si": {"Vzz_1e21_V_per_m2": -3.46, "asymmetry": 0.52}}}, "ground_state": {"method": "r²SCAN", "program": "our DFT code", "energy_above_hull_meV_per_atom": 49, "magnetic_order": "none"}, "notes_on_the_results": {"notes": ["At Pd, a coarser mesh of k-points changes the gradient by 6%.", "By Löwdin's projections, Pd's d orbitals hold 9.26 electrons, and dxy + dx²−y² − (dxz + dyz)/2 − dz² is +0.03, with z along the axis of Vzz. These counts move charge from anions to cations, so they compare only between sites with like neighbours, and to about 0.03 electron. A positive imbalance makes Vzz more positive, but uneven p orbitals, which aren't counted, often outweigh it.", "At Sr and Si, a coarser mesh of k-points may change the gradient by up to a quarter, or by 0.04 × 10²¹ V/m² where it is small."]}, "run_times": {"this_property": ["Our DFT code, r²SCAN single point with electric field gradients (18 atoms, 640 k-points): 22 s on 16 vCPUs (Intel Xeon).", "Our DFT code, r²SCAN single point with electric field gradients (18 atoms, 294 k-points): 34 s on 4 vCPUs (Intel Xeon).", "Our DFT code, r²SCAN single point (18 atoms, 294 k-points): 63 s on 4 vCPUs (Intel Xeon).", "Together these used 12 vCPU-minutes."]}}